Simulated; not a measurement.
{"formula": "HfPdAg", "space_group": "Cmcm", "property": "relaxed structure and formation energy", "method": {"name": "r²SCAN", "program": "dft", "known_error": "On alloys and other crystals with few anions or none in our tests, it missed measured formation enthalpies by 0.05 eV per atom and volumes by 1.5% on average. Its competing phases and elements may have used any of our builds. Put on one zero, their energies agreed within 0.13 meV per atom in nine of ten, but about one magnetic run in fifty ended in another state."}, "notes": ["A learned potential took the relaxation's first steps, and DFT finished it. No distortion of lower symmetry was looked for, except any that an order of spins or orbitals brings, so the crystal may be unstable against one.", "The values with spin–orbit coupling rest on a further run, with no atom moved. All the others leave it out.", "The hull is built from a list of measured and predicted phases of these elements, in the same method. Most of those were relaxed by a learned potential and then loosely by DFT, which in a few left the potential's cell as it was.", "In our tests the cohesive energies of 22 transition metals missed by 0.4 eV per atom on average, and a compound carries its elements' errors in proportion.", "The states at the Fermi level are averaged over about 0.1 eV.", "The formation energy is relative to hcp Hf, fcc Pd (ferromagnetic in r²SCAN, unlike the real metal; the moments lower that metal by about 10 meV per Pd atom) and fcc Ag.", "Our list of phases has no other structure of this formula, so none was compared."], "structure": {"cell": {"a": 4.907, "b": 8.745, "c": 4.907}, "sites": [["Hf", "4c", 0, 0.24, 0.25], ["Pd", "4c", 0, 0.9028, 0.25], ["Ag", "4c", 0, 0.5737, 0.25]], "relaxed_in": "r²SCAN", "before_relaxation": {"source": "a calculated one from the Alexandria database", "space_group": "Cmcm", "cell": {"a": 4.943, "b": 8.799, "c": 4.944}, "sites": [["Hf", "4c", 0, 0.2401, 0.25], ["Pd", "4c", 0, 0.9024, 0.25], ["Ag", "4c", 0, 0.5745, 0.25]]}}, "values": {"formation_energy_eV_per_atom": -0.493, "energy_above_hull_meV_per_atom": 0, "cohesive_energy_eV_per_atom": 4.94, "band_gap_eV": 0.0, "states_at_fermi_level_per_eV_per_atom": 0.31, "unenhanced_sommerfeld_coefficient_mJ_per_K2_per_mol_of_atoms": 0.73, "density_g_per_cm3": 12.39, "volume_Å3_per_atom": 17.55, "magnetic_order": "none", "formation_energy_with_spin_orbit_eV_per_atom": -0.495, "band_gap_with_spin_orbit_eV": 0.0, "states_at_fermi_level_with_spin_orbit_per_eV_per_atom": 0.31, "dimensions_of_bonding": 3, "is_polar": false, "nearest_neighbours_Å": {"Hf–Pd": 2.75, "Ag–Ag": 2.77}, "neighbours": {"Hf": "5 Pd (2 at 2.75, 2 at 2.84 and 1 at 2.95 Å), 5 Ag (2 at 2.85, 1 at 2.92 and 2 at 2.95 Å) and 4 Hf at 3.47 Å", "Pd": "5 Hf (2 at 2.75, 2 at 2.84 and 1 at 2.95 Å), 3 Ag (2 at 2.87 and 1 at 2.88 Å) and 2 Pd at 2.98 Å", "Ag": "2 Ag at 2.77 Å, 5 Hf (2 at 2.85, 1 at 2.92 and 2 at 2.95 Å) and 3 Pd (2 at 2.87 and 1 at 2.88 Å)"}, "lowest_mixture_of_other_formulas": [{"formula": "Hf2Pd3Ag", "space_group": "P4mm", "share_of_atoms": 0.667, "formation_energy_eV_per_atom": -0.67, "structure_is_from": "OQMD"}, {"formula": "HfAg", "space_group": "P4/nmm", "share_of_atoms": 0.222, "formation_energy_eV_per_atom": -0.11, "structure_is_from": "the Materials Project"}, {"formula": "Ag", "share_of_atoms": 0.111}], "energy_above_that_mixture_meV_per_atom": -22}, "notes_on_the_results": {"notes": ["The relaxed crystal is itself among the listed phases, one from OQMD.", "No lower state came from starting with parallel spins."]}, "run_times": {"relaxation_and_ground_state": ["The learned potential PET-MAD, first guess at the structure, which DFT may not use (6 atoms): 11 s on 4 vCPUs (AMD EPYC).", "r²SCAN single point, 5 runs (6 atoms): from 7 s (300 k-points, spin-polarised, light settings) to 14 s (800 k-points) on 4 vCPUs (AMD EPYC), summing to 47 s.", "r²SCAN relaxation (6 atoms, 448 k-points, 5 steps): 10 s on 16 vCPUs (Intel Xeon).", "r²SCAN single point with band energies (6 atoms, 448 k-points, bands at 335 k-points): 9 s on 16 vCPUs (AMD EPYC).", "r²SCAN single point with density of states (6 atoms, 216 k-points, 1,728-point k-mesh for the density of states): 23 s on 4 vCPUs (AMD EPYC).", "r²SCAN+SOC single point with density of states (6 atoms, 216 k-points, 1,728-point k-mesh for the density of states): 39 s on 16 vCPUs (Intel Xeon).", "Together these used 21 vCPU-minutes."]}}